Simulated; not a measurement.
{"formula": "TaWO5", "space_group": "C2/c", "property": "Raman spectrum", "method": {"name": "harmonic modes at Γ, from force constants by displacements in r²SCAN+U", "program": "The DFT code, with our own scripts for the modes and their symmetries", "known_error": "In our tests on 11 magnets with a gap, ten of them with a U, half of 62 measured Raman lines were met within 1.2%, and nine in ten within 3.8%; none of those crystals had an imaginary mode at Γ."}, "notes": ["Only a few kinds of bond are examined in naming a mode's motion, so it may also stretch others.", "Scattering by magnons is left out.", "The values leave out spin–orbit coupling.", "The remaining notes are on the crystal's structure and ground state.", "The gap in r²SCAN+U may be too narrow, but a U on Mo or W can also open a gap in a crystal that is really a metal.", "The magnetic orders were compared without spin–orbit coupling, which is strong on W, and can change which is lowest.", "r²SCAN+U can choose the wrong magnetic order, or give one to a crystal that really has none.", "A U can give moments to a compound with one d electron that really has none, as it does the metal SrVO₃, and VO₂, whose ions really pair."], "caution": "Some of these results are doubtful; see the notes after them.", "structure": {"cell": {"a": 8.41, "b": 6.267, "c": 7.117, "beta": 114.77}, "sites": [["Ta", "4e", 0, 0.4714, 0.25], ["W", "4a", 0, 0, 0], ["O", "4e", 0, 0.1437, 0.25], ["O", "8f", 0.0148, 0.3159, 0.9545], ["O", "8f", 0.244, 0.0287, 0.6309]], "relaxed_in": "r²SCAN+U (U = 3 eV on W)", "starting_structure": "a calculated one from the Alexandria database"}, "values": {"lines_allowed_by_symmetry": 18, "strongest_line_cm-1": null, "strongest_line_percent_of_area": null, "strongest_line_efficiency_1e-9_per_cm_per_sr": null, "total_efficiency_1e-9_per_cm_per_sr": null, "lines": [{"frequency_cm-1": 96, "symmetry": "Bg", "kinetic_energy_and_motion": "O 97%"}, {"frequency_cm-1": 117, "symmetry": "Bg", "kinetic_energy_and_motion": "Ta 74%, O 26%"}, {"frequency_cm-1": 135, "symmetry": "Bg", "kinetic_energy_and_motion": "O 96%"}, {"frequency_cm-1": 146, "symmetry": "Ag", "kinetic_energy_and_motion": "Ta 89%"}, {"frequency_cm-1": 178, "symmetry": "Ag", "kinetic_energy_and_motion": "O 92%"}, {"frequency_cm-1": 211, "symmetry": "Bg", "kinetic_energy_and_motion": "Ta 91%"}, {"frequency_cm-1": 294, "symmetry": "Ag", "kinetic_energy_and_motion": "O 100%"}, {"frequency_cm-1": 352, "symmetry": "Bg", "kinetic_energy_and_motion": "O 92%"}, {"frequency_cm-1": 357, "symmetry": "Ag", "kinetic_energy_and_motion": "O 100%"}, {"frequency_cm-1": 386, "symmetry": "Bg", "kinetic_energy_and_motion": "O 82%, Ta 18%"}, {"frequency_cm-1": 416, "symmetry": "Ag", "kinetic_energy_and_motion": "O 98%"}, {"frequency_cm-1": 446, "symmetry": "Bg", "kinetic_energy_and_motion": "O 100%"}, {"frequency_cm-1": 539, "symmetry": "Ag", "kinetic_energy_and_motion": "O 100%; stretches Ta–O"}, {"frequency_cm-1": 675, "symmetry": "Bg", "kinetic_energy_and_motion": "O 100%; stretches W–O and Ta–O"}, {"frequency_cm-1": 691, "symmetry": "Ag", "kinetic_energy_and_motion": "O 100%; stretches Ta–O and W–O"}, {"frequency_cm-1": 704, "symmetry": "Bg", "kinetic_energy_and_motion": "O 100%; stretches W–O"}, {"frequency_cm-1": 927, "symmetry": "Bg", "kinetic_energy_and_motion": "O 99%; stretches W–O"}, {"frequency_cm-1": 956, "symmetry": "Ag", "kinetic_energy_and_motion": "O 100%; stretches W–O and Ta–O"}], "optical_modes_by_where_symmetry_allows_them": {"Raman": "8Ag + 10Bg", "infrared": "10Au + 11Bu"}}, "ground_state": {"method": "r²SCAN+U", "program": "dft", "energy_above_hull_meV_per_atom": 29, "magnetic_order": "antiferromagnetic"}, "notes_on_the_results": {"notes": ["The lines' areas aren't calculated. The DFT code gives a magnet's only in a GGA, and in PBEsol without a U this one has no gap, or almost none.", "An imaginary frequency means that in r²SCAN+U the crystal would distort along that vibration. Moving the atoms along the vibration at 80i cm⁻¹ would lower the space group to Cc.", "An imaginary mode, Bu at 80i cm⁻¹, isn't Raman-active, and so isn't among the lines.", "Its harmonic spectrum, by frozen waves, has a mode of 79i cm⁻¹ at Γ, so the crystal may distort at 0 K, and all of this is for the undistorted structure."]}, "run_times": {"this_property": ["r²SCAN+U finite-difference Γ-point phonons with their ground state (28 atoms, 48 k-points, spin-polarised): 23 min on 16 vCPUs (AMD EPYC).", "PBEsol single point (28 atoms, 30 k-points, spin-polarised): 15 s on 4 vCPUs (AMD EPYC).", "Together these used 6.1 vCPU-hours."]}}